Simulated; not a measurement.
{"formula": "SrCa2MoO6", "space_group": "P2_1/c", "property": "phonon spectrum", "method": {"name": "harmonic phonons by finite displacements in r²SCAN", "program": "Our DFT code for the forces and phonopy 4.13 for the interpolation, with our own scripts for the force constants and sums", "known_error": "In our tests of r²SCAN, 11 of 136 crystals with a measured structure had an imaginary mode, and in 7 crystals whose lowest mode was at 20i to 73i cm⁻¹, VASP's lay within 9 cm⁻¹ of it."}, "notes": ["The force constants are from frozen waves at 8 distinct wavevectors, on a superlattice that is at least 11 Å across.", "The LO–TO splitting is from Born charges and ε∞ found by perturbation theory in our DFT code with r²SCAN.", "The zone's boundary is listed only where a wave doubles the cell.", "The dispersion's lines are in the reciprocal axes of the conventional cell, and run from Γ up to the wave that doubles the primitive cell. A point with * is interpolated, which is least sure for the lowest branches, and can make a real mode imaginary. At ζ = 0 the longitudinal modes have their shift for that direction.", "A negative frequency is an imaginary one.", "Wavevectors q are in the reciprocal axes of the conventional cell.", "The remaining notes are on the crystal's structure and ground state.", "The gap in r²SCAN is typically 20 to 30% too narrow, by our tests."], "caution": "Some of these results are doubtful; see the notes after them.", "structure": {"cell": {"a": 5.567, "b": 6.001, "c": 9.801, "beta": 123.67}, "sites": [["Sr", "2a", 0, 0, 0], ["Ca", "4e", 0.2177, 0.05, 0.7287], ["Mo", "2d", 0.5, 0, 0.5], ["O", "4e", 0.1728, 0.1587, 0.4628], ["O", "4e", 0.2546, 0.7384, 0.4053], ["O", "4e", 0.41, 0.0877, 0.2866]], "relaxed_in": "r²SCAN", "starting_structure": "a calculated one from the Alexandria database"}, "values": {"has_imaginary_modes": true, "most_imaginary_frequency_cm-1": -67, "most_imaginary_at": "q = (1/2, 0, 0)", "highest_frequency_cm-1": 778, "optical_frequencies_at_gamma_cm-1": [53, 56, 68, 107, 111, 112, 120, 147, 150, 157, 157, 160, 170, 180, 199, 199, 200, 201, 212, 219, 225, 241, 248, 252, 258, 267, 270, 275, 285, 294, 298, 317, 334, 340, 347, 353, 414, 414, 419, 420, 434, 444, 458, 465, 483, 487, 502, 509, 521, 555, 563, 574, 581, 599, 632, 772, 772], "frequencies_at_zone_boundary_cm-1": {"q = (1/2, 0, 0)": [-67, 34, 74, 89, 98, 99, 102, 105, 121, 128, 129, 139, 155, 163, 169, 174, 182, 182, 200, 209, 223, 224, 232, 233, 235, 248, 251, 255, 259, 266, 286, 293, 298, 300, 319, 330, 364, 364, 389, 389, 412, 423, 429, 435, 440, 459, 479, 486, 510, 517, 528, 536, 538, 553, 567, 570, 708, 718, 771, 773], "q = (0, 1/2, 1/2)": [30, 30, 74, 74, 96, 96, 101, 101, 129, 129, 135, 135, 168, 168, 171, 171, 186, 186, 192, 192, 207, 207, 230, 230, 245, 245, 262, 262, 263, 263, 280, 280, 314, 314, 326, 326, 361, 361, 378, 378, 415, 415, 438, 438, 449, 449, 466, 466, 505, 505, 537, 537, 573, 573, 576, 576, 696, 696, 769, 769], "q = (1/2, 1/2, 0)": [42, 42, 83, 83, 97, 97, 114, 114, 129, 129, 134, 134, 145, 145, 162, 162, 180, 180, 192, 192, 204, 204, 213, 213, 238, 238, 259, 259, 262, 262, 290, 290, 322, 322, 330, 330, 379, 379, 401, 401, 413, 413, 433, 433, 443, 443, 467, 467, 516, 516, 524, 524, 572, 572, 620, 620, 639, 639, 776, 776], "q = (0, 1/2, 0)": [53, 53, 64, 64, 103, 103, 118, 118, 131, 131, 136, 136, 154, 154, 173, 173, 185, 185, 191, 191, 194, 194, 221, 221, 252, 252, 259, 259, 267, 267, 272, 272, 316, 316, 336, 336, 369, 369, 373, 373, 417, 417, 434, 434, 453, 453, 467, 467, 505, 505, 549, 549, 568, 568, 583, 583, 688, 688, 770, 770], "q = (0, 0, 1/2)": [55, 55, 70, 70, 80, 80, 87, 87, 118, 118, 142, 142, 157, 157, 171, 171, 185, 185, 202, 202, 212, 212, 228, 228, 244, 244, 253, 253, 266, 266, 280, 280, 310, 310, 323, 323, 359, 359, 397, 397, 424, 424, 438, 438, 458, 458, 471, 471, 497, 497, 528, 528, 570, 570, 579, 579, 678, 678, 772, 772], "q = (1/2, 0, 1/2)": [57, 57, 61, 61, 87, 87, 104, 104, 127, 127, 132, 132, 165, 165, 173, 173, 185, 185, 203, 203, 213, 213, 229, 229, 240, 240, 246, 246, 270, 270, 295, 295, 307, 307, 313, 313, 374, 374, 379, 379, 423, 423, 428, 428, 461, 461, 470, 470, 521, 521, 528, 528, 555, 555, 567, 567, 709, 709, 773, 773], "q = (1/2, 1/2, 1/2)": [60, 60, 74, 74, 107, 107, 109, 109, 116, 116, 130, 130, 167, 167, 170, 170, 175, 175, 182, 182, 193, 193, 217, 217, 228, 228, 253, 253, 258, 258, 302, 302, 302, 302, 326, 326, 385, 385, 403, 403, 414, 414, 436, 436, 449, 449, 467, 467, 516, 516, 535, 535, 555, 555, 628, 628, 629, 629, 776, 776]}, "dispersion_cm-1": {"(ζ, 0, 0)": {"ζ = 0": [0, 0, 0, 53, 57, 68, 107, 112, 118, 126, 147, 150, 157, 157, 160, 170, 180, 199, 201, 201, 212, 219, 225, 226, 241, 249, 252, 258, 267, 275, 280, 285, 294, 298, 317, 339, 344, 347, 414, 414, 419, 420, 434, 444, 458, 465, 467, 483, 487, 509, 515, 530, 555, 563, 574, 599, 632, 737, 772, 772], "ζ = 1/4*": [-28, 48, 53, 72, 81, 92, 105, 113, 122, 127, 135, 141, 146, 160, 172, 173, 182, 188, 195, 203, 212, 222, 229, 234, 239, 245, 248, 250, 258, 282, 289, 292, 300, 310, 315, 326, 359, 360, 387, 396, 415, 419, 431, 438, 460, 462, 472, 480, 510, 511, 517, 525, 542, 568, 570, 583, 674, 728, 769, 774], "ζ = 1/2": [-67, 34, 74, 89, 98, 99, 102, 105, 121, 128, 129, 139, 155, 163, 169, 174, 182, 182, 200, 209, 223, 224, 232, 233, 235, 248, 251, 255, 259, 266, 286, 293, 298, 300, 319, 330, 364, 364, 389, 389, 412, 423, 429, 435, 440, 459, 479, 486, 510, 517, 528, 536, 538, 553, 567, 570, 708, 718, 771, 773]}, "(0, ζ, 0)": {"ζ = 0": [0, 0, 0, 56, 66, 70, 107, 111, 113, 120, 147, 150, 157, 157, 164, 180, 180, 199, 199, 201, 204, 212, 219, 236, 241, 249, 254, 258, 267, 270, 275, 286, 298, 300, 317, 334, 340, 353, 385, 414, 419, 420, 431, 444, 445, 458, 465, 483, 502, 509, 521, 555, 563, 564, 581, 598, 632, 718, 772, 772], "ζ = 1/4*": [38, 46, 61, 64, 91, 92, 104, 108, 124, 125, 144, 144, 155, 158, 170, 174, 175, 180, 191, 195, 205, 207, 223, 235, 235, 249, 251, 263, 267, 270, 281, 281, 300, 321, 322, 337, 349, 356, 382, 401, 418, 422, 423, 441, 454, 456, 461, 477, 504, 508, 529, 558, 560, 568, 586, 591, 649, 711, 771, 771], "ζ = 1/2": [53, 53, 64, 64, 103, 103, 118, 118, 131, 131, 136, 136, 154, 154, 173, 173, 185, 185, 191, 191, 194, 194, 221, 221, 252, 252, 259, 259, 267, 267, 272, 272, 316, 316, 336, 336, 369, 369, 373, 373, 417, 417, 434, 434, 453, 453, 467, 467, 505, 505, 549, 549, 568, 568, 583, 583, 688, 688, 770, 770]}, "(0, 0, ζ)": {"ζ = 0": [0, 0, 0, 53, 68, 88, 107, 111, 112, 121, 147, 150, 157, 160, 169, 170, 186, 199, 201, 201, 212, 219, 220, 225, 241, 249, 252, 258, 267, 272, 275, 285, 294, 298, 317, 339, 347, 353, 403, 414, 414, 420, 434, 444, 452, 458, 465, 483, 487, 509, 512, 555, 563, 573, 574, 599, 632, 701, 772, 772], "ζ = 1/4*": [32, 38, 60, 60, 70, 78, 102, 104, 105, 125, 141, 152, 152, 158, 170, 175, 189, 189, 199, 204, 211, 215, 218, 238, 240, 245, 255, 255, 260, 271, 273, 292, 296, 305, 317, 335, 351, 357, 399, 406, 417, 425, 434, 442, 458, 458, 464, 480, 490, 505, 516, 546, 565, 574, 575, 588, 652, 695, 772, 772], "ζ = 1/2": [55, 55, 70, 70, 80, 80, 87, 87, 118, 118, 142, 142, 157, 157, 171, 171, 185, 185, 202, 202, 212, 212, 228, 228, 244, 244, 253, 253, 266, 266, 280, 280, 310, 310, 323, 323, 359, 359, 397, 397, 424, 424, 438, 438, 458, 458, 471, 471, 497, 497, 528, 528, 570, 570, 579, 579, 678, 678, 772, 772]}}, "density_of_states": {"bin_width_cm-1": 40, "percent_of_modes": [1, 5, 7, 9, 10, 9, 9, 7, 4, 5, 7, 7, 4, 4, 5, 1, 1, 2, 0, 3], "percent_imaginary": 0.5}, "mean_frequency_cm-1": null, "zero_point_energy_meV_per_atom": null, "vibrational_entropy_J_per_K_mol_atoms": null, "isochoric_heat_capacity_J_per_K_mol_atoms": null}, "ground_state": {"method": "r²SCAN", "program": "our DFT code", "energy_above_hull_meV_per_atom": 84, "magnetic_order": "none"}, "notes_on_the_results": {"notes": ["There are imaginary modes at 1 of the 8 wavevectors that were calculated. The lowest calculated mode is 67i cm⁻¹ at q = (1/2, 0, 0). It has 50% of its kinetic energy on Sr, 39% on O and 12% on Ca. So the crystal would distort at 0 K, unless zero-point motion prevents it. Heat can make such a structure stable, which harmonic phonons can't show.", "The optical frequencies at Γ are without the shift of the longitudinal modes, which takes none above the highest.", "The sums over the modes don't count as values, since they need every mode to be real. With every imaginary mode, which is 0.5% of all, taken as a real one of the same size, the sums over the zone give a mean frequency of 319 cm⁻¹, a zero-point energy of 59.4 meV per atom, and at 298 K an entropy of 22.2 and a heat capacity of 20.0 J/(K·mol of atoms). The lowest gap in the spectrum runs from 743 to 768 cm⁻¹."]}, "run_times": {"this_property": ["Our DFT code, r²SCAN single point (20 atoms, 64 k-points): 17 s on 4 vCPUs (AMD EPYC).", "Our DFT code, r²SCAN single point, 145 runs: from 6 s (20 atoms, 64 k-points) to 33 s (40 atoms, 32 k-points) on 16 vCPUs, summing to 41 min.", "Our DFT code, r²SCAN DFPT permittivity and Born charges with their ground state (20 atoms, 60 k-points, further k-points of its own for the field's response): 22 s on 16 vCPUs (AMD EPYC).", "phonopy, phonon spectrum and thermal properties from given force constants (20 atoms): 6 s on 4 vCPUs (AMD EPYC).", "phonopy, phonon density of states from given force constants (20 atoms): 2 s on 4 vCPUs (AMD EPYC).", "phonopy, phonon dispersion from given force constants (20 atoms): 2 s on 4 vCPUs (Intel Xeon).", "Together these used 11 vCPU-hours."]}}